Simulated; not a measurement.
{"formula": "ZnAs", "space_group": "Pbca", "property": "relaxed structure and ground state", "method": {"name": "B3LYP", "program": "dft", "in_general": "The crystal is relaxed with density functional theory in a plane-wave PAW code, using B3LYP, a hybrid functional that was fitted to molecules, with a fifth of exact exchange, with spin. DFT starts from a learned potential's guess (PET-MAD or PET-OMat) where that lies near the starting structure, and from the starting structure too where the guess goes far. A few collinear magnetic orders are tried wherever a moment survives, and the relaxation keeps the starting symmetry unless such an order lowers it. All this is at 0 K, for perfectly ordered crystals, without zero-point energy, spin–orbit coupling, a Hubbard U or long-range dispersion forces. Here r²SCAN relaxes each crystal first and searches its magnetic orders. B3LYP then relaxes it again on a coarser k-mesh, and its energy is corrected to the usual mesh by the change that r²SCAN shows between the two. In HSE06, where we tested it, that leaves an error of about 2 meV per atom in an insulator, and up to 20 in a metal. Where both functionals give a crystal no moments and a gap of over 0.15 eV, and r²SCAN shows that the coarser mesh displaces its structure, that is corrected in the same way."}, "values": {"volume_Å3_per_atom": 20.86, "density_g_per_cm3": 5.59, "formation_energy_eV_per_atom": -0.196, "band_gap_eV": 1.15, "least_direct_gap_eV": 1.4, "magnetic_order": "none"}, "structure": {"cell": {"a": 5.842, "b": 7.38, "c": 7.74}, "sites": [["Zn", "8c", 0.0395, 0.1175, 0.1338], ["As", "8c", 0.1341, 0.5722, 0.8998]], "relaxed_in": "B3LYP", "starting_structure": "a measured one from the Crystallography Open Database", "before_relaxation": {"space_group": "Pbca", "cell": {"a": 5.673, "b": 7.275, "c": 7.557}, "sites": [["Zn", "8c", 0.0414, 0.1202, 0.1355], ["As", "8c", 0.1382, 0.5727, 0.8992]]}}, "measured": ["Measured at 300 K: a = 5.673 Å, b = 7.275 Å and c = 7.557 Å (Fischer et al., Inorganic Chemistry, 2014; COD 4340532). The relaxed volume is 7.0% larger. In the measured cell, the relaxed fractional coordinates put every atom within 0.03 Å of its measured place."], "notes_on_the_results": {"notes": ["Relaxed ZnAs: space group Pbca, 16 atoms in the primitive cell, 20.86 Å³ per atom, 5.59 g/cm³", "Neighbours: Zn has 4 As at 2.52 to 2.76 Å and 1 Zn at 2.74 Å [ZnAs₄, with angles of 89 to 132°]. As has 1 As at 2.45 Å and 4 Zn at 2.52 to 2.76 Å.", "Formation energy: −0.196 eV per atom, from hcp Zn (space group P6_3/mmc) and grey As (space group R-3m).", "Magnetism: no moments.", "r²SCAN had relaxed the crystal to 19.43 Å³ per atom.", "Band gap (B3LYP): 1.15 eV, indirect, from a point near k = (0.43, 0, 0) to a point near k = (0.27, 0.22, 0.11). At their nearest, the two edges' k-points lie 0.27 Å⁻¹ apart. The least direct gap is 1.40 eV, at a point near k = (0.46, 0, 0). On this structure r²SCAN's gap is 0.56 eV, and its least direct gap is 0.85 eV. Here k is in the reciprocal axes of the conventional cell."]}, "run_times": {"this_calculation": ["r²SCAN single point, 5 runs (16 atoms): from 7 s (36 k-points) to 19 s (128 k-points) on 4 vCPUs (AMD EPYC), summing to 77 s.", "r²SCAN relaxation (16 atoms, 72 k-points, 5 steps): 10 s on 16 vCPUs (AMD EPYC).", "B3LYP relaxation (16 atoms, 36 k-points, 8 steps): 3.1 min on 16 vCPUs (AMD EPYC).", "r²SCAN single point with band energies, 3 runs (16 atoms, 72 k-points): from 14 s (bands at 45 k-points) to 34 s (bands at 103 k-points) on 16 vCPUs, summing to 62 s.", "r²SCAN single point with band energies (16 atoms, 72 k-points, bands at 7 k-points): 13 s on 4 vCPUs (AMD EPYC).", "B3LYP single point (16 atoms, 54 k-points): 55 s on 16 vCPUs (Intel Xeon).", "B3LYP single point with band energies (16 atoms, 54 k-points, bands at 7 k-points): 92 s on 16 vCPUs (Intel Xeon).", "Together these used 1.9 vCPU-hours."]}}